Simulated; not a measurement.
{"formula": "LuZn3GaO6", "space_group": "R3m", "property": "Bader charges", "method": {"name": "r²SCAN, with Bader's analysis of the density", "program": "our DFT code", "known_error": "In our tests on over 100 crystals, our DFT code's and VASP's mean charges of an element differed by 0.01 e in the median, and by about 0.3 e at most, in perchlorates, where our DFT code's match a calculation with all the electrons."}, "notes": ["Sites are numbered by element in the order of the structure's list, and are given only where an element's atoms differ by 0.05 e or more.", "A Bader charge is not an oxidation state: in a salt it's usually smaller, and in an alloy it also counts how the atoms share the space.", "Our own script averages the atoms' charges, and gives any maximum of the density on a bond between two like atoms of a non-metal or metalloid to those atoms.", "The remaining notes are on the crystal's structure and ground state.", "The gap of an oxide of Zn, Cd, In or tetravalent Sn in r²SCAN is often half the real one."], "values": {"mean_charges_e": {"Lu": 2.18, "Zn": 1.3, "Ga": 1.96, "O": -1.34}, "charges_of_unlike_sites_e": {"O1": -1.29, "O2": -1.35, "O3": -1.41, "O4": -1.41, "O5": -1.3, "O6": -1.3}, "mean_basin_volumes_Å3": {"Lu": 11.7, "Zn": 10.5, "Ga": 8.0, "O": 13.4}}, "structure": {"cell": {"a": 3.328, "c": 41.114}, "sites": [["Lu", "3a", 0, 0, 0], ["Zn", "3a", 0, 0, 0.136], ["Zn", "3a", 0, 0, 0.2591], ["Zn", "3a", 0, 0, 0.7408], ["Ga", "3a", 0, 0, 0.8642], ["O", "3a", 0, 0, 0.0881], ["O", "3a", 0, 0, 0.1973], ["O", "3a", 0, 0, 0.3065], ["O", "3a", 0, 0, 0.6932], ["O", "3a", 0, 0, 0.8165], ["O", "3a", 0, 0, 0.9115]], "relaxed_in": "r²SCAN", "starting_structure": "a calculated one, made by putting other elements into a structure from the Materials Project or the Crystallography Open Database and relaxing it with the learned potential PET-OMat"}, "ground_state": {"method": "r²SCAN", "program": "our DFT code", "energy_above_hull_meV_per_atom": 33, "magnetic_order": "none"}, "run_times": {"this_property": ["Our DFT code, r²SCAN single point with Bader charges (11 atoms, 361 k-points): 41 s on 4 vCPUs (Intel Xeon)."]}}